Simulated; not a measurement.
{"formula": "Y3Pt3In2Sn", "space_group": "Amm2", "property": "optical response and colour of a metal", "method": {"name": "r²SCAN", "program": "dft", "known_error": "In our tests on 21 metals, its reflectance near 633 nm missed the measured one by 4 percentage points in the median, but by 19 to 28 in copper, TiN and AuAl₂, and in an earlier test by 38 in VN."}, "notes": ["The spectrum is that of independent particles, without local fields or spin–orbit coupling. The free electrons' damping isn't calculated, but taken as 0.1 eV. The transitions between bands are smeared by 0.1 eV, and their lifetimes, which would smooth peaks and dips, are left out.", "A reflectance is a flat surface's at normal incidence, and the colour is that of its mirror reflection in daylight. They and ε are means over polarisations. The film is free-standing and has that mean ε, and the sunlight is AM1.5G. The sphere is far smaller than the wavelength, and a value for a range is a mean over photon energy.", "The lowest plasmon is taken as the first energy at which ε₁ rises through zero with an ε₂ under 2, or under 5 if that zero is sharp. The strongest peak of energy loss can lie far higher. Over 8 eV ε₁ often grazes zero, so the plasmon can be many eV wide, and another zero could have counted. Its energy hasn't been tested against measurement."], "values": {"unscreened_plasma_energy_of_free_electrons_eV": 3.81, "least_unscreened_plasma_energy_over_polarisations_eV": 2.53, "polarisation_of_plasmon_and_onset": "along a", "lowest_plasmon_eV": 13.83, "interband_onset_eV": null, "reflectance_percent": {"450 nm": 49, "550 nm": 49, "633 nm": 50, "650 nm": 50}, "permittivity_at_633_nm": {"ε1": 5.4, "ε2": 20}, "interband_ε2": {"0.5 eV": 27, "0.75 eV": 17, "1 eV": 15, "1.25 eV": 16, "1.5 eV": 21, "2 eV": 19, "3 eV": 14, "5 eV": 8.1}, "colour_CIELAB": {"L*": 75, "a*": 1, "b*": 0, "C*": 1}, "sunlight_absorbed_by_an_opaque_piece_percent": 48, "daylight_through_a_10_nm_film_percent": 24, "width_of_hyperbolic_range_eV": 0.0, "absorption_of_a_small_sphere_in_water_um2_per_um3": {"400 to 700 nm": 14, "700 to 1350 nm": 6.0}, "mean_interband_ε2_from_800_to_2500_nm": 18}, "structure": {"cell": {"a": 3.881, "b": 13.169, "c": 7.621}, "sites": [["Y", "2a", 0, 0, 0], ["Y", "4d", 0, 0.2043, 0.3936], ["Pt", "2a", 0, 0, 0.5909], ["Pt", "4e", 0.5, 0.166, 0.0969], ["In", "4e", 0.5, 0.1298, 0.7267], ["Sn", "2b", 0.5, 0, 0.3359]], "relaxed_in": "r²SCAN", "starting_structure": "a calculated one from the Open Quantum Materials Database"}, "ground_state": {"method": "r²SCAN", "program": "dft", "energy_above_hull_meV_per_atom": 0, "magnetic_order": "none"}, "notes_on_the_results": {"notes": ["The free electrons' plasma energy is 3.81 eV (5.3 along a, 2.9 along b and 2.5 along c). The plasmon is given for light polarised along a, where the crystal conducts best. That polarisation's ε₁ first rises through zero at 1.25 eV, but with an ε₂ of 11 that is too damped to count as a plasmon. The lowest zero that is sharp, or has little loss, is the plasmon at 13.83 eV.", "Up to 8 eV, the mean ε₂ of the transitions between bands has a local peak of 21 at 1.6 eV. For light polarised along a, the ε₂ of the transitions between bands is already over 1 at 0.3 eV, the lowest energy that is looked at, so no onset is given. A clear window, in which it stays under 1 just above the plasmon, is looked for only where the plasmon lies under 5 eV.", "At 633 nm, depending on the polarisation, it reflects 46% along a, 52% along b and 50% along c, a contrast of 6 points.", "The absorption of a small sphere of it in water has no strong, clear peak between 0.5 and 5 eV, but rises to 64 μm² per μm³ by 5 eV. The sphere's plasmon needs ε₁ near −3.5 and a small ε₂.", "From 0.66 eV to 1.24 eV, ε₁ is negative for one polarisation and positive for another, and that is the widest of several such stretches. But to count as hyperbolic it has to be larger in size than ε₂ in both, and no such range is 0.05 eV wide. Within that stretch it comes nearest at 1.10 eV, where ε is −6.3 + 9.5i along a, 11 + 18i along b and 11 + 20i along c."]}, "run_times": {"this_property": ["r²SCAN single point with independent-particle optics (9 atoms, 360 k-points, 90-point k-mesh for the optics, 152 bands, k·p interpolation between the k-points): 1.9 min on 4 vCPUs (AMD EPYC)."]}}